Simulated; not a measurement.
{"formula": "K3AuO", "space_group": "Pm-3m", "property": "Seebeck coefficient against doping and temperature", "of": {"carriers": "holes"}, "method": {"name": "Boltzmann equation at a constant relaxation time, on r²SCAN's bands with spin–orbit coupling and without rVV10", "program": "The DFT code and BoltzTraP2 26.3.1", "known_error": "In our tests on 18 doped crystals with gaps under 1 eV in r²SCAN, it missed 76 measured coefficients by 24 μV/K in the median, and nine in ten by under 100."}, "notes": ["BoltzTraP2 interpolated the bands from 116 k-points that symmetry leaves distinct, and misses further points near the edges by about 1 meV.", "Each mass is that of one parabolic band with as many holes and the same conductivity or Seebeck coefficient. Those are of the holes alone, and count the undoped crystal's own among them.", "While one sign of carrier conducts, the coefficient depends on how the relaxation time changes with energy, and not on its length. The second set of values has scattering in proportion to the density of states, which in doped crystals missed measurements by more, nearly always falling short, and sometimes had the wrong sign.", "Doping only moves the Fermi level in the static crystal's bands, which is crude at 10²¹ per cm³. Phonon drag and polarons are left out, and whether the crystal can be so doped or so heated isn't calculated."], "caution": "Some of these results are doubtful; see the notes after them.", "values": {"net_doping_per_cm3": [1e+18, 1e+19, 1e+20, 1e+21], "seebeck_coefficient_microvolt_per_K": {"300 K": [795, 597, 400, 210], "600 K": [-84, 611, 460, 262], "900 K": [-238, -112, 420, 284]}, "seebeck_coefficient_with_scattering_by_density_of_states_microvolt_per_K": {"300 K": [724, 526, 333, 172], "600 K": [-556, -18, 439, 261], "900 K": [-357, -378, -86, 285]}, "conductivity_over_relaxation_time_1e18_per_ohm_m_s": {"300 K": [0.011, 0.11, 1.1, 12], "600 K": [0.044, 0.12, 1.2, 12], "900 K": [0.74, 0.6, 1.2, 11]}, "undoped_seebeck_coefficient_microvolt_per_K": {"600 K": -364, "900 K": -248}, "undoped_seebeck_coefficient_with_scattering_by_density_of_states_microvolt_per_K": {"600 K": -526, "900 K": -354}, "undoped_conductivity_over_relaxation_time_1e18_per_ohm_m_s": {"600 K": 0.059, "900 K": 0.76}, "undoped_carriers_of_each_sign_per_cm3": {"600 K": 7.8e+17, "900 K": 1.1e+19}, "fermi_level_below_the_valence_band_top_eV": {"300 K": [-0.16, -0.1, -0.04, 0.03], "600 K": [-0.37, -0.27, -0.15, -0.02], "900 K": [-0.43, -0.4, -0.26, -0.08]}, "conductivity_mass_in_electron_masses": {"300 K": [2.5, 2.5, 2.5, 2.4], "600 K": [2.4, 2.4, 2.4, 2.4], "900 K": [2.5, 2.5, 2.5, 2.5]}, "seebeck_mass_in_electron_masses": {"300 K": [10, 10, 10, 10], "600 K": [8.4, 8.4, 8.3, 8.1], "900 K": [6.7, 6.7, 6.7, 6.4]}, "highest_power_factor_over_relaxation_time_1e10_W_per_m_K2_s": {"300 K": 51, "600 K": 80, "900 K": 91}, "doping_at_that_power_factor_per_cm3": {"300 K": 1e+21, "600 K": 1e+21, "900 K": 1e+21}, "seebeck_coefficient_at_that_power_factor_microvolt_per_K": {"300 K": 210, "600 K": 262, "900 K": 284}, "gap_of_these_bands_eV": 0.63}, "structure": {"cell": {"a": 5.177}, "sites": [["K", "3c", 0, 0.5, 0.5], ["Au", "1a", 0, 0, 0], ["O", "1b", 0.5, 0.5, 0.5]], "relaxed_in": "r²SCAN+rVV10", "starting_structure": "a measured one from the Crystallography Open Database"}, "ground_state": {"method": "r²SCAN+rVV10", "program": "dft", "energy_above_hull_meV_per_atom": 31, "magnetic_order": "none"}, "notes_on_the_results": {"notes": ["The undoped crystal's own electrons and holes change the coefficient by 10 μV/K or more up to 10¹⁹ per cm³ at 600 K and up to 10²⁰ at 900 K, and the second set's often at heavier doping and lower temperature too. Those values, of which some even have their sign reversed, hang on the gap, and on giving electrons and holes the same relaxation time. r²SCAN usually makes a gap too narrow. HSE06 gives these bands a gap of 1.39 eV.", "The bands have a gap of 0.63 eV, against a gap of 0.69 eV without spin–orbit coupling.", "Within 0.3 eV of their top, the valence bands have maxima at Γ (one valley, shared by 2 bands) and at Γ (one valley, 0.03 eV lower).", "The undoped values hang on the gap, and the coefficient above all on the assumption that electrons and holes have the same relaxation time. At 300 K the gap is too wide for the sums to give them.", "The highest power factor is sought among the dopings of 10¹⁷ to 10²¹ per cm³ that give the coefficient the carriers' own sign, and leave the Fermi level within 0.5 eV of the gap. At 300, 600 and 900 K it is still rising at one of those limits.", "The remaining notes are on the crystal's structure and ground state.", "Learned potentials relaxed some other structures of this formula and put them higher, and DFT didn't calculate them, so one may still be lower.", "In our tests on compounds of Rh, Ir, Pd, Pt or Au with oxygen or a halogen, so narrow a gap in r²SCAN+rVV10 was typically 45 to 65% narrower than HSE06's, which may itself be too wide."]}, "run_times": {"this_property": ["r²SCAN single point, 2 runs (5 atoms): 5 s (5×5×5 k-mesh) and 6 s (7×7×7 k-mesh) on 4 vCPUs (AMD EPYC).", "r²SCAN single point with band energies, 2 runs (5 atoms, 256 k-points): 8 s (bands at 45 k-points) and 8 s (bands at 6 k-points) on 4 vCPUs (AMD EPYC).", "r²SCAN+SOC single point with band energies, 2 runs (5 atoms, 128 k-points): 19 s (bands at 20 k-points) and 19 s (bands at 29 k-points) on 4 vCPUs (Intel Xeon).", "r²SCAN+SOC single point with band energies (5 atoms, 128 k-points, bands at 103 k-points): 12 s on 16 vCPUs (Intel Xeon).", "BoltzTraP2, band interpolation and Boltzmann transport (5 atoms, 5 bands, 116 irreducible k-points): 4 s on 4 vCPUs (AMD EPYC).", "BoltzTraP2, band interpolation and search for valleys (5 atoms, 5 bands, 116 irreducible k-points): 3 s on 4 vCPUs (AMD EPYC).", "Together these used 8.0 vCPU-minutes."]}}